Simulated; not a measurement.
{"formula": "Mg2NbN3", "space_group": "C2/c", "property": "Bader charges", "method": {"name": "r²SCAN, with Bader's analysis of the density", "program": "our DFT code", "known_error": "In our tests on over 100 crystals, our DFT code's and VASP's mean charges of an element differed by 0.01 e in the median, and by about 0.3 e at most, in perchlorates, where our DFT code's match a calculation with all the electrons."}, "notes": ["Sites are numbered by element in the order of the structure's list, and are given only where an element's atoms differ by 0.05 e or more.", "A Bader charge is not an oxidation state: in a salt it's usually smaller, and in an alloy it also counts how the atoms share the space.", "Our own script averages the atoms' charges, and gives any maximum of the density on a bond between two like atoms of a non-metal or metalloid to those atoms.", "The remaining notes are on the crystal's structure and ground state.", "The gap in r²SCAN is typically 20 to 30% too narrow, by our tests."], "values": {"mean_charges_e": {"Mg": 1.72, "Nb": 2.39, "N": -1.94}, "charges_of_unlike_sites_e": {"N1": -1.98, "N2": -1.92}, "mean_basin_volumes_Å3": {"Mg": 5.0, "Nb": 10.8, "N": 17.6}}, "structure": {"cell": {"a": 9.485, "b": 6.153, "c": 5.7, "beta": 117.83}, "sites": [["Mg", "8f", 0.1649, 0.0806, 0.0772], ["Nb", "4e", 0, 0.4106, 0.25], ["N", "4e", 0, 0.0995, 0.25], ["N", "8f", 0.1563, 0.4303, 0.0736]], "relaxed_in": "r²SCAN", "starting_structure": "a calculated one from the Materials Project"}, "ground_state": {"method": "r²SCAN", "program": "our DFT code", "energy_above_hull_meV_per_atom": 0, "magnetic_order": "none"}, "run_times": {"this_property": ["Our DFT code, r²SCAN single point with Bader charges (12 atoms, 252 k-points): 18 s on 4 vCPUs (AMD EPYC)."]}}